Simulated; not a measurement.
{"formula": "Co3NiRh4", "space_group": "I4/mmm", "property": "magnetic moments under pressure", "method": {"name": "r²SCAN, from cells of slightly less and more volume with the shape and atoms relaxed, at 0 K", "program": "dft", "known_error": "In our tests of r²SCAN on three strongly magnetic metals, the net moment's fall with pressure was within 12% of the measured one in two of them, but three times too small in YFe₂, and in 29 crystals whose d ln m/d ln V was 1 or more, another meta-GGA found no magnetic order in half, and typically differed by a factor of two in the rest."}, "notes": ["The remaining notes are on the crystal's structure and ground state.", "r²SCAN puts the magnetic metals Cr, Fe and Co too low in energy beside many of their compounds, so one that has been made can seem unstable, most of all where that element is among its competing phases.", "r²SCAN can give a metal moments that are too large, or that the real one lacks, and can choose the wrong order."], "caution": "The crystal's structure or ground state is in some doubt; see the notes after the results.", "structure": {"cell": {"a": 3.8, "c": 14.034}, "sites": [["Co", "2a", 0, 0, 0], ["Co", "4e", 0, 0, 0.2503], ["Ni", "2b", 0, 0, 0.5], ["Rh", "8g", 0, 0.5, 0.1244]], "relaxed_in": "r²SCAN", "starting_structure": "a calculated one from the Alexandria database"}, "values": {"log_moment_slope_with_log_volume": 0.57, "hydrostatic_bulk_modulus_GPa": 222}, "ground_state": {"method": "r²SCAN", "program": "dft", "energy_above_hull_meV_per_atom": 36, "magnetic_order": "ferromagnetic"}, "notes_on_the_results": {"notes": ["With 2% less and more volume (steps of 0.02 in ln V), and the shape and atoms relaxed, in the same magnetic order, the pressure changes by +4.64 and −4.24 GPa, which is a bulk modulus of 222 GPa. Each 1% of volume changes a by 0.38% and c by 0.23%.", "The integral of the spin density's size, which is 1.53 μB per atom, changes by −1.26% when squeezed and by +1.03% when stretched, so d ln m/d ln V is 0.57. The net moment changes by −0.137 and +0.108 μB per formula unit.", "The remaining notes are on the crystal's structure and ground state.", "The ground state leaves out spin–orbit coupling, which is strong on Rh, and can change or remove the moments, and with them the order and any gap."]}, "run_times": {"this_property": ["r²SCAN relaxation in a fixed cell, 5 runs (8 atoms, 972 k-points, spin-polarised): from 20 s (1 step) to 35 s (3 steps) on 16 vCPUs (Intel Xeon), summing to 2.4 min."]}}